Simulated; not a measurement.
{"formula": "SrHf(PO4)2", "space_group": "C2/m", "property": "spin–orbit splittings at the band edges", "method": {"name": "r²SCAN with spin–orbit coupling", "program": "dft", "known_error": "In our tests on 11 semiconductors with no atom heavier than tellurium, r²SCAN's split-off energies were typically 5% under the measured ones (in Carrier and Wei, arXiv:cond-mat/0403409), while its gaps are usually too narrow, and its spin splittings have had only one test against measurement (Sakano et al., arXiv:1205.3005)."}, "notes": ["The bands, and so the gap, were made self-consistent with spin–orbit coupling, with no atom moved.", "The crystal has an inversion, which with time reversal keeps every level twofold, so no band's spins are split.", "Coordinates of k are in the reciprocal axes of the conventional cell.", "The remaining notes are on the crystal's structure and ground state.", "The gap in r²SCAN is typically 20 to 30% too narrow, by our tests."], "values": {"r²SCAN_gap_without_the_coupling_eV": 5.4, "r²SCAN_gap_with_the_coupling_eV": 5.38, "valence_top_at": "near k = (0.97, 0.01, 0)", "conduction_bottom_at": "near k = (0.97, 0.01, 0)", "valence_spin_splitting_meV": 0, "valence_spin_splitting_coefficient_α_eV_Å": 0, "conduction_spin_splitting_meV": 0, "conduction_spin_splitting_coefficient_α_eV_Å": 0}, "structure": {"cell": {"a": 8.315, "b": 5.318, "c": 7.528, "beta": 92.39}, "sites": [["Sr", "2a", 0, 0, 0], ["Hf", "2c", 0, 0, 0.5], ["P", "4i", 0.3636, 0, 0.7277], ["O", "4i", 0.2358, 0, 0.575], ["O", "4i", 0.2985, 0, 0.9111], ["O", "8j", 0.0304, 0.2625, 0.2977]], "relaxed_in": "r²SCAN", "starting_structure": "a calculated one, made by putting other elements into a structure from the Materials Project or the Crystallography Open Database and relaxing it with the learned potential PET-OMat"}, "ground_state": {"method": "r²SCAN", "program": "dft", "energy_above_hull_meV_per_atom": 9, "magnetic_order": "none"}, "notes_on_the_results": {"notes": ["Without the coupling, neither edge is a threefold level that lies clear of the other bands, so no split-off energy is given."]}, "run_times": {"this_property": ["r²SCAN+SOC single point with band energies (12 atoms, 63 k-points, with a search for the band edges over many further k-points): 10 s on 16 vCPUs (AMD EPYC)."]}}